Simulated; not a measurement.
{"formula": "Mg2Ge2As3P", "space_group": "C2", "property": "Seebeck coefficient against doping and temperature", "of": {"carriers": "holes"}, "method": {"name": "Boltzmann equation at a constant relaxation time, on r²SCAN's bands with spin–orbit coupling", "program": "The DFT code and BoltzTraP2 26.3.1"}, "notes": ["BoltzTraP2 interpolated the bands from 564 k-points that symmetry leaves distinct, and misses further points near the edges by about 2 meV.", "Each mass is that of one parabolic band with as many holes and the same conductivity or Seebeck coefficient.", "The values without an axis are for grains of all orientations side by side. In so low a symmetry the axes are the conductivity's principal ones, which are found anew at each doping and temperature.", "While one sign of carrier conducts, the coefficient depends on how the relaxation time changes with energy, and not on its length. The second set of values has scattering in proportion to the density of states, which in doped crystals missed measurements by more, nearly always falling short, and sometimes had the wrong sign.", "Doping only moves the Fermi level in the static crystal's bands, which is crude at 10²¹ per cm³. Phonon drag and polarons are left out, and whether the crystal can be so doped or so heated isn't calculated.", "The remaining notes are on the crystal's structure and ground state.", "The gap in r²SCAN is typically 20 to 30% too narrow, by our tests."], "caution": "Some of these results are doubtful; see the notes after them.", "structure": {"cell": {"a": 12.411, "b": 5.931, "c": 5.892, "beta": 117.86}, "sites": [["Mg", "4c", 0.1209, 0, 0.8637], ["Ge", "4c", 0.1235, 0.488, 0.3786], ["As", "2a", 0, 0.7149, 0], ["As", "4c", 0.2501, 0.7412, 0.727], ["P", "2b", 0, 0.2741, 0.5]], "relaxed_in": "r²SCAN", "starting_structure": "a calculated one from the Open Quantum Materials Database"}, "values": {"net_doping_per_cm3": [1e+18, 1e+19, 1e+20, 1e+21], "seebeck_coefficient_microvolt_per_K": {"300 K": [388, 215, 119, 50], "600 K": [567, 375, 215, 98], "900 K": [666, 470, 285, 135]}, "seebeck_coefficient_with_scattering_by_density_of_states_microvolt_per_K": {"300 K": [282, 107, 25, 7], "600 K": [418, 226, 80, 17], "900 K": [512, 317, 142, 36]}, "seebeck_coefficient_by_axis_microvolt_per_K": {"best conducting": {"300 K": [365, 194, 115, 50], "600 K": [553, 363, 210, 97], "900 K": [660, 464, 282, 134]}, "second": {"300 K": [410, 240, 125, 50], "600 K": [583, 389, 219, 96], "900 K": [671, 474, 287, 133]}, "third": {"300 K": [415, 234, 118, 52], "600 K": [574, 380, 216, 100], "900 K": [668, 472, 288, 139]}}, "conductivity_over_relaxation_time_1e18_per_ohm_m_s": {"300 K": [0.069, 0.63, 4.8, 36], "600 K": [0.05, 0.49, 4.4, 33], "900 K": [0.039, 0.39, 3.7, 29]}, "conductivity_over_relaxation_time_by_axis_1e18_per_ohm_m_s": {"best conducting": {"300 K": [0.11, 0.93, 6.1, 45], "600 K": [0.066, 0.64, 5.5, 41], "900 K": [0.05, 0.5, 4.7, 36]}, "second": {"300 K": [0.05, 0.48, 4.4, 33], "600 K": [0.043, 0.42, 4.0, 31], "900 K": [0.035, 0.35, 3.4, 27]}, "third": {"300 K": [0.05, 0.48, 3.9, 31], "600 K": [0.041, 0.4, 3.6, 28], "900 K": [0.033, 0.33, 3.1, 25]}}, "undoped_seebeck_coefficient_microvolt_per_K": {"900 K": -160}, "undoped_seebeck_coefficient_with_scattering_by_density_of_states_microvolt_per_K": {"900 K": -181}, "undoped_seebeck_coefficient_by_axis_microvolt_per_K": {"best conducting": {"900 K": -24}, "second": {"900 K": -226}, "third": {"900 K": -251}}, "undoped_conductivity_over_relaxation_time_1e18_per_ohm_m_s": {"900 K": 0.001}, "undoped_conductivity_over_relaxation_time_by_axis_1e18_per_ohm_m_s": {"best conducting": {"900 K": 0.0011}, "second": {"900 K": 0.00098}, "third": {"900 K": 0.00094}}, "undoped_carriers_of_each_sign_per_cm3": {"900 K": 1.1e+16}, "fermi_level_below_the_valence_band_top_eV": {"300 K": [-0.05, 0.02, 0.12, 0.31], "600 K": [-0.18, -0.06, 0.08, 0.29], "900 K": [-0.35, -0.17, 0.01, 0.25]}, "conductivity_mass_in_electron_masses": {"300 K": [0.41, 0.45, 0.59, 0.78], "600 K": [0.57, 0.58, 0.64, 0.84], "900 K": [0.72, 0.72, 0.76, 0.96]}, "seebeck_mass_in_electron_masses": {"300 K": [0.44, 0.51, 0.96, 1.7], "600 K": [0.89, 0.92, 1.2, 1.8], "900 K": [1.3, 1.3, 1.4, 1.8]}, "highest_power_factor_over_relaxation_time_1e10_W_per_m_K2_s": {"300 K": 9.8, "600 K": 32, "900 K": 54}, "doping_at_that_power_factor_per_cm3": {"300 K": 4e+20, "600 K": 8e+20, "900 K": 9e+20}, "seebeck_coefficient_at_that_power_factor_microvolt_per_K": {"300 K": 73, "600 K": 106, "900 K": 140}, "with_a_coefficient_of_at_least_100_microvolt_per_K": {"highest_power_factor_over_relaxation_time_1e10_W_per_m_K2_s": {"300 K": 8.5}, "doping_at_that_power_factor_per_cm3": {"300 K": 2e+20}, "seebeck_coefficient_at_that_power_factor_microvolt_per_K": {"300 K": 101}}, "gap_of_these_bands_eV": 1.43}, "ground_state": {"method": "r²SCAN", "program": "dft", "energy_above_hull_meV_per_atom": 12, "magnetic_order": "none"}, "notes_on_the_results": {"notes": ["The bands have a gap of 1.43 eV, against a gap of 1.46 eV without spin–orbit coupling.", "Within 0.3 eV of their top, the valence bands have maxima at Γ (one valley) and at Γ (one valley, 0.18 eV lower).", "The undoped values hang on the gap, and the coefficient above all on the assumption that electrons and holes have the same relaxation time. At 900 K they hold only for a perfect crystal, since a real one's defects can outnumber so few carriers. At 300 and 600 K the gap is too wide for the sums to give them.", "The highest power factor is sought among the dopings of 10¹⁷ to 10²¹ per cm³ that give the coefficient the carriers' own sign, and leave the Fermi level within 0.5 eV of the gap. At 300 K its coefficient is under 100 μV/K in size, so the carriers' own conduction of heat would leave a poor thermoelectric."], "on_the_method": {"known_error": "In our only tests with gaps over 1 eV in r²SCAN, on three oxides and TiCoSb, whose gaps reach 2.2 eV, it fell short of all 14 measured coefficients, typically by a third."}}, "run_times": {"this_property": ["r²SCAN+SOC single point with band energies, 4 runs (8 atoms, 60 k-points): from 20 s (bands at 58 k-points) to 84 s (bands at 261 k-points) on 16 vCPUs (AMD EPYC), summing to 3.1 min.", "BoltzTraP2, band interpolation and Boltzmann transport (8 atoms, 16 bands, 564 irreducible k-points): 26 s on 4 vCPUs (AMD EPYC).", "BoltzTraP2, band interpolation and search for valleys (8 atoms, 16 bands, 564 irreducible k-points): 21 s on 4 vCPUs (AMD EPYC).", "Together these used 52 vCPU-minutes."]}}